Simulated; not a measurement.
{"formula": "BeTe", "space_group": "F-43m", "property": "self-trapping of a carrier as a small polaron", "of": {"carrier": "hole"}, "method": {"name": "r²SCAN supercell at one k-point, searched from several distortions in PBEsol, with the carrier's self-interaction avoided by taking its energy from an orbital of the distorted, neutral cell and its forces from a run with a twentieth of it", "program": "VASP 6.6.1, with our DFT code for the permittivities", "known_error": "In 34 cases in oxides and halides, of which only three were free holes, it agreed with measurement on whether a carrier traps itself."}, "notes": ["A starting distortion around a single atom was calculated for Te, and for no other element.", "The values leave out spin–orbit coupling.", "The remaining notes are on the crystal's structure and ground state.", "The gap in r²SCAN is typically 20 to 30% too narrow, by our tests.", "With spin–orbit coupling a gap in r²SCAN is usually too narrow, so it needn't be nearer the real one than the gap without."], "values": {"trapping_energy_eV": 0.0}, "structure": {"cell": {"a": 5.658}, "sites": [["Be", "4a", 0, 0, 0], ["Te", "4c", 0.25, 0.25, 0.25]], "relaxed_in": "r²SCAN", "starting_structure": "a calculated one from the Materials Project"}, "ground_state": {"method": "r²SCAN", "program": "our DFT code", "energy_above_hull_meV_per_atom": 0, "magnetic_order": "none"}, "notes_on_the_results": {"notes": ["The supercell has 54 atoms, and its images lie 12.0 Å apart. In that cell, at one mean-value k-point, away from Γ, VASP relaxed two starting distortions with PBEsol, in which none bound the hole, and then the likeliest of them with r²SCAN. In r²SCAN, at that k-point, the undistorted cell's highest filled orbital is 86% on Te and 14% on Be, counting only what lies within spheres about the atoms.", "No self-trapped hole was found. From the likeliest starting structure it spread too far to count as localised in both functionals, even when the forces that it exerts on the atoms were artificially increased. So the trapping energy is given as 0. A large polaron, wider than the cell, isn't ruled out."]}, "run_times": {"this_property": ["Our DFT code, r²SCAN single point (2 atoms, 6×6×6 k-mesh): 3 s on 4 vCPUs (Intel Xeon).", "Our DFT code, r²SCAN DFPT Γ-point phonons, permittivity and Born charges with their ground state (2 atoms, 6×6×6 k-mesh, 6×6×6 k-mesh for the density and further k-points of its own for the field's response): 9 s on 4 vCPUs (Intel Xeon)."]}}